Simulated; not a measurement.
{"formula": "Mg9Pd11Ga4", "space_group": "Cmmm", "property": "orbital make-up of the electronic states", "method": {"name": "r²SCAN, with Löwdin's projections of the states", "program": "our DFT code", "known_error": "In our tests on 61 crystals, our DFT code and VASP agreed within 0.05 eV on a centre and 1 point on a share nine times in ten, but another choice of orbitals often changes a share by 10 to 60% of itself, and typically moves a centre by 0.1 eV, or by 0.3 for an early metal's d and 0.7 for a metal's p."}, "notes": ["Our DFT code projects the states on free atoms' orbitals, made orthogonal by Löwdin's method, and our own script averages over energy, so counts and shares are approximate.", "A shell's centre is the mean energy of the middle 80% of its filled states, over all its element's atoms, and its marks are the means around their 10% and 90% points. Its count includes its share of the bonds, so a formally empty shell has one too.", "Energies are from the Fermi level, and states are counted down to −12 eV, or −17 for Ga 4s and Ga 4p. A shell may have gaps between its marks, so its centre is a mean and needn't be a level. Weight in a distant band can pull a mark far out, and the centre too.", "Densities of states are of both spins, and are converged to about 5%, except beside narrow peaks and in dips. Those at the Fermi level are averaged over about 0.1 eV, so beside a steep edge they take in its tail."], "caution": "Some of these results are doubtful; see the notes after them.", "structure": {"cell": {"a": 12.999, "b": 19.532, "c": 2.99}, "sites": [["Mg", "2a", 0, 0, 0], ["Mg", "8p", 0.1134, 0.2427, 0], ["Mg", "8p", 0.126, 0.4197, 0], ["Pd", "2c", 0.5, 0, 0.5], ["Pd", "4h", 0.2142, 0, 0.5], ["Pd", "4j", 0, 0.1332, 0.5], ["Pd", "4j", 0, 0.3356, 0.5], ["Pd", "8q", 0.2349, 0.3257, 0.5], ["Ga", "8p", 0.1542, 0.0993, 0]], "relaxed_in": "r²SCAN", "starting_structure": "a calculated one from the Alexandria database"}, "values": {"filled_shells": {"Pd 4d": {"electrons_per_atom": 9.5, "centre_eV": -3.41, "lower_mark_eV": -4.8, "upper_mark_eV": -2.1}, "Ga 4s": {"electrons_per_atom": 1.2, "centre_eV": -7.35, "lower_mark_eV": -9.4, "upper_mark_eV": -2.3}, "Ga 4p": {"electrons_per_atom": 2.6, "centre_eV": -3.61, "lower_mark_eV": -6.8, "upper_mark_eV": -0.6}}, "states_at_the_fermi_level_per_eV_per_atom": 0.28, "mean_states_per_eV_per_atom_in_ranges_from_the_fermi_level": {"−1.5 to 0 eV": 0.32, "−0.3 to 0 eV": 0.28, "0 to 0.3 eV": 0.33, "0 to 1.5 eV": 0.29}, "shares_at_the_fermi_level_percent": {"Pd 4d": 26, "Ga 4p": 21, "Ga 4s": 4, "the rest": 50}, "states_at_the_fermi_level_per_eV_per_atom_of_its_element": {"Pd 4d": 0.16, "Ga 4s": 0.067, "Ga 4p": 0.35}}, "ground_state": {"method": "r²SCAN", "program": "our DFT code", "energy_above_hull_meV_per_atom": 21, "magnetic_order": "none"}, "notes_on_the_results": {"notes": ["Within 1.5 eV of the Fermi level the density of states, per eV and atom and averaged over about 0.1 eV, is highest (0.35) at −0.55 eV. Within 1.5 eV of the Fermi level it is lowest (0.25) at +0.75 eV.", "The rest of the states lies in shells that aren't named, such as most elements' outer s, or in no orbital, as between the atoms. At the Fermi level it is so large that the named shells are a poor description. Most metals' empty p shells aren't projected on, so their neighbours' counts and shares take in part of that weight."]}, "run_times": {"this_property": ["Our DFT code, r²SCAN single point with density of states (24 atoms, 192 k-points, 792-point k-mesh for the density of states): 64 s on 16 vCPUs (AMD EPYC)."]}}